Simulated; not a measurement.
{"formula": "Mn6Co5Ni", "space_group": "Immm", "property": "orbital make-up of the electronic states", "method": {"name": "r²SCAN, with Löwdin's projections of the states", "program": "our DFT code", "known_error": "In our tests on 61 crystals, our DFT code and VASP agreed within 0.05 eV on a centre and 1 point on a share nine times in ten, but another choice of orbitals often changes a share by 10 to 60% of itself, and typically moves a centre by 0.1 eV, or by 0.3 for an early metal's d and 0.7 for a metal's p."}, "notes": ["Our DFT code projects the states on free atoms' orbitals, made orthogonal by Löwdin's method, and our own script averages over energy, so counts and shares are approximate.", "A shell's centre is the mean energy of the middle 80% of its filled states, over all its element's atoms, and its marks are the means around their 10% and 90% points. Its count includes its share of the bonds, so a formally empty shell has one too.", "Energies are from the Fermi level, and states are counted down to −12 eV. A shell may have gaps between its marks, so its centre is a mean and needn't be a level. Weight in a distant band can pull a mark far out, and the centre too.", "Densities of states are of both spins, and are converged to about 5%, except beside narrow peaks and in dips. Those at the Fermi level are averaged over about 0.1 eV, so beside a steep edge they take in its tail.", "The rest of the states lies in shells that aren't named, such as most elements' outer s, or in no orbital, as between the atoms. Most metals' empty p shells aren't projected on, so their neighbours' counts and shares take in part of that weight.", "The remaining notes are on the crystal's structure and ground state.", "r²SCAN puts the magnetic metals Cr, Fe and Co too low in energy beside many of their compounds, so one that has been made can seem unstable, most of all where that element is among its competing phases.", "r²SCAN can give a metal moments that are too large, or that the real one lacks, and can choose the wrong order.", "r²SCAN's large moments on Mn made several metals' volumes over 5% too large in our tests."], "values": {"filled_shells": {"Mn 3d": {"electrons_per_atom": 5.8, "centre_eV": -2.13, "lower_mark_eV": -4.2, "upper_mark_eV": -0.6}, "Co 3d": {"electrons_per_atom": 7.9, "centre_eV": -1.8, "lower_mark_eV": -3.8, "upper_mark_eV": -0.7}, "Ni 3d": {"electrons_per_atom": 8.7, "centre_eV": -2.39, "lower_mark_eV": -4.0, "upper_mark_eV": -1.1}}, "states_at_the_fermi_level_per_eV_per_atom": 0.68, "mean_states_per_eV_per_atom_in_ranges_from_the_fermi_level": {"−1.5 to 0 eV": 2.09, "−0.3 to 0 eV": 0.78, "0 to 0.3 eV": 0.6, "0 to 1.5 eV": 0.36}, "shares_at_the_fermi_level_percent": {"Co 3d": 43, "Mn 3d": 42, "Ni 3d": 3, "the rest": 12}, "states_at_the_fermi_level_per_eV_per_atom_of_its_element": {"Mn 3d": 0.58, "Co 3d": 0.7, "Ni 3d": 0.22}}, "structure": {"cell": {"a": 4.037, "b": 5.711, "c": 12.104}, "sites": [["Mn", "4g", 0, 0.2462, 0], ["Mn", "8l", 0, 0.2519, 0.3319], ["Co", "2b", 0, 0.5, 0.5], ["Co", "4i", 0, 0, 0.1666], ["Co", "4j", 0.5, 0, 0.3351], ["Ni", "2c", 0.5, 0.5, 0]], "relaxed_in": "r²SCAN", "starting_structure": "a calculated one from the Alexandria database"}, "ground_state": {"method": "r²SCAN", "program": "our DFT code", "energy_above_hull_meV_per_atom": 55, "magnetic_order": "ferromagnetic"}, "notes_on_the_results": {"notes": ["Within 1.5 eV of the Fermi level the density of states, per eV and atom and averaged over about 0.1 eV, is highest (3.31) at −1.15 eV. It stays above half of that from −1.83 to −0.63 eV, which reaches beyond those 1.5 eV. Within 1.5 eV of the Fermi level it is lowest (0.14) at +0.60 eV."]}, "run_times": {"this_property": ["Our DFT code, r²SCAN single point with density of states (12 atoms, 9×9×9 k-mesh, 17×17×17 k-mesh for the density of states, spin-polarised): 2.6 min on 16 vCPUs (AMD EPYC)."]}}